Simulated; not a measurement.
{"material": "amorphous SiO₂/largely crystalline HfO₂ with an oxide layer of 75% V and 25% Sn", "family": "dipole layers between amorphous silica and largely crystalline hafnia", "design": {"dopant": "Sn", "codopant": "V", "share": 75}, "added_cations_1e14_per_cm2": {"Sn": 1.81, "V": 5.44}, "method": "Learned potentials made this structure. NEP89 quenched the two films, and PET-MAD relaxed them, and then, with every mass set to 25 u, melted the middle of the stack at 5000 K, held it at 3200 K for 4.5 ps, cooled it to 1400 K in 9 ps and then to 100 K, and relaxed it. r²SCAN at 500 eV (PAW, Γ point, dipole correction) then relaxed it for up to 12 steps, towards 0.12 eV/Å. Atoms tagged 0 stayed where the potentials put them, and those tagged 2 moved as one body. The undoped stacks' and crystalline oxides' values were calculated beforehand in the DFT code, with the same PAW files. A threshold shift is the vacuum step of a blank, which is the same stack with a layer of HfO₂, less this stack's.", "check_against_measurements": "This method missed its check: for six elements, differences between mean shifts were 0.32 V off, where 0.25 was allowed and predicting no change gives 0.44. That supports a large change's direction, and not its size. The other quantities are unchecked. No measured shift was compared for Sn. No measured shift was compared for V.", "limits": "There is no silicon channel, gate metal or fixed charge, and the layer was put at the interface by hand. The potentials have no explicit long-range electrostatics. PET-MAD's energies favour large dipoles more than r²SCAN's do, so it probably exaggerates differences between layers. The slab's free faces can set its gap. The melt's height is fixed by an assumed volume for each oxide, which the added thickness mostly repeats.", "note": "This is one small glass. Its step scatters from glass to glass by 0.6 to 1.2 V, depending on the layer, so only the mean of many is a prediction. A state's shares are as the DFT code divides it among the atoms, and another division would give other shares.", "zero_of_the_shifts": "The blank only adds HfO₂ to HfO₂, which should shift nothing, yet its vacuum step lies 0.26 ± 0.05 V from that of the stack with no layer, for an unknown cause. So the zero of these shifts is unsure by about that much, and those from the blank were mostly more negative than the measured ones. This layer's mean shift is negative from the blank and positive from the stack with no layer, so the calculation doesn't show which way it moves a threshold.", "threshold_shift_of_all_cells_V": {"mean": -0.144, "standard_error": 0.078, "cells": 119, "mean_from_the_stack_with_no_layer": 0.134}, "r2SCAN": {"vacuum_step_hafnia_less_silica_eV": -2.2, "slab_gap_eV": 1.942, "highest_filled_state_shares": {"O": 0.95, "Si": 0.02, "Hf": 0.01, "V": 0.01, "Sn": 0.01}, "lowest_empty_state_shares": {"O": 0.24, "Si": 0.0, "Hf": 0.03, "V": 0.73, "Sn": 0.0}, "threshold_shift_V": 1.433, "largest_force_left_eV_per_angstrom": 0.116, "dopants": {"Sn": {"effective_coordination_number": 4.73, "oxygen_bond_angstrom": 1.99, "share_of_its_oxygens_on_Si": 0.62, "share_of_its_oxygens_on_Hf": 0.0}, "V": {"effective_coordination_number": 4.03, "oxygen_bond_angstrom": 1.737, "share_of_its_oxygens_on_Si": 0.09, "share_of_its_oxygens_on_Hf": 0.59}}, "Si_O_Si_bridges": 43, "oxygens_on_one_Si": 10, "O_O_bonds": 0}, "structure_from_the_learned_potentials": {"cell_angstrom": [10.5, 10.5, 30.0], "elements": "O Si Si O O Si Si O O Si O O O O O O Si Si O O O O O Si O O O O O Si O O Si Si Si O O O O O Si O Si O O Si O Si O O O O O O Si Si Si O Si O Si O O O O O Si Si Si O O O O O Hf O O O O O Hf O Hf O Hf O O O O Hf O O O O O Hf O Hf Hf O Hf O O Hf Hf O O O O Hf O O Hf O O Hf Hf O Hf Hf O Hf Hf O O O Hf O O O O Hf O Hf O O Hf Hf O O O O O O V O O V V O Sn V O V Sn O O O O O O O O O O O O O O V O", "tags": "100010010110110111110011000011111010011100101100100110011100101100100111222212212121221211222221122221211212112212211212111111212112211222111111111111111111111111111111111", "positions_angstrom": [[0.966, 3.99, 10.685], [0.858, 0.258, 6.651], [0.683, 7.931, 6.303], [0.767, 7.976, 7.933], [6.153, 3.104, 12.293], [5.648, 7.048, 6.558], [1.409, 3.101, 6.716], [3.019, 8.311, 12.283], [6.904, 7.275, 5.505], [2.394, 1.591, 12.229], [8.099, 10.185, 11.53], [8.52, 2.298, 8.178], [3.826, 1.73, 12.944], [5.263, 9.646, 11.484], [2.857, 6.079, 8.023], [1.868, 0.096, 12.313], [0.967, 5.414, 11.468], [6.625, 10.301, 10.775], [9.947, 5.869, 11.439], [1.986, 9.036, 10.164], [10.346, 3.455, 6.458], [1.143, 9.414, 5.769], [1.306, 2.405, 13.141], [9.266, 9.063, 11.164], [4.306, 6.373, 5.902], [8.108, 4.556, 6.957], [7.948, 8.412, 7.59], [8.141, 2.042, 5.705], [5.312, 8.728, 17.403], [7.597, 2.542, 9.55], [7.448, 5.309, 11.646], [1.835, 6.396, 10.492], [4.521, 8.138, 11.631], [8.178, 8.204, 5.969], [5.036, 7.401, 14.399], [1.36, 10.481, 8.174], [1.685, 6.778, 5.775], [2.534, 2.01, 10.658], [6.597, 9.234, 9.572], [0.124, 8.778, 12.082], [8.206, 0.493, 6.259], [6.148, 6.028, 7.706], [7.602, 3.749, 12.093], [6.993, 0.261, 7.354], [0.286, 3.543, 15.297], [1.714, 9.12, 11.761], [1.627, 2.932, 8.303], [8.802, 3.104, 6.782], [9.93, 9.412, 9.715], [5.395, 8.51, 7.287], [6.852, 3.969, 9.208], [8.404, 2.919, 10.92], [4.314, 7.102, 10.308], [9.749, 0.4, 6.773], [2.838, 5.842, 6.429], [2.153, 3.331, 9.806], [8.51, 6.209, 10.841], [8.315, 7.763, 11.174], [6.639, 9.308, 8.022], [1.596, 1.596, 6.083], [1.521, 2.669, 14.731], [2.412, 4.269, 6.143], [5.402, 7.439, 12.814], [6.638, 1.272, 10.014], [9.667, 7.594, 5.78], [8.064, 9.692, 5.264], [3.186, 6.059, 9.646], [0.899, 9.18, 9.024], [7.376, 5.182, 8.274], [8.393, 6.004, 9.229], [8.403, 3.686, 13.495], [3.397, 4.426, 9.84], [4.565, 6.55, 22.924], [4.235, 8.299, 24.735], [3.086, 10.049, 24.31], [7.044, 4.8, 24.689], [10.454, 2.155, 18.292], [9.488, 8.302, 24.733], [7.086, 10.053, 22.73], [0.578, 4.852, 21.077], [0.422, 1.3, 23.203], [6.588, 0.534, 16.559], [5.679, 4.799, 23.211], [0.495, 8.366, 21.089], [3.089, 3.049, 24.307], [1.791, 4.805, 24.686], [8.181, 6.999, 18.491], [7.092, 6.544, 22.728], [1.408, 6.304, 16.066], [6.967, 9.883, 20.628], [4.562, 3.05, 22.916], [4.561, 10.052, 22.925], [9.813, 6.553, 22.92], [1.79, 1.3, 24.676], [9.487, 4.805, 24.736], [1.78, 10.167, 20.578], [1.742, 9.08, 16.714], [8.342, 6.55, 24.313], [5.677, 1.302, 23.214], [9.485, 1.295, 24.731], [8.34, 3.051, 24.318], [8.183, 9.958, 19.037], [1.837, 3.054, 22.723], [3.17, 3.541, 20.92], [8.912, 3.901, 15.327], [7.092, 3.05, 22.731], [5.216, 10.169, 19.423], [9.813, 3.054, 22.927], [8.278, 8.094, 20.806], [1.026, 0.493, 17.248], [9.807, 10.05, 22.914], [7.046, 8.299, 24.681], [8.631, 1.296, 18.05], [1.837, 10.047, 22.722], [1.841, 6.549, 22.723], [10.468, 2.981, 20.172], [7.157, 6.292, 20.462], [4.231, 1.304, 24.735], [4.521, 8.135, 19.226], [3.089, 6.549, 24.311], [8.662, 2.01, 20.146], [6.894, 3.056, 20.443], [1.72, 6.57, 20.607], [4.481, 1.908, 17.497], [3.068, 7.273, 18.06], [0.586, 1.302, 21.134], [0.428, 4.804, 23.208], [5.646, 6.439, 18.846], [1.794, 8.302, 24.68], [4.71, 2.859, 19.817], [2.945, 8.415, 20.435], [8.34, 10.049, 24.312], [7.043, 1.304, 24.69], [9.68, 8.415, 19.399], [6.288, 4.271, 17.198], [4.233, 4.795, 24.73], [0.426, 8.303, 23.205], [5.675, 8.301, 23.211], [0.674, 6.963, 18.903], [8.78, 5.814, 15.959], [5.896, 4.795, 21.144], [6.194, 1.22, 21.161], [10.045, 8.02, 17.119], [5.771, 8.198, 20.936], [8.612, 7.24, 16.85], [5.907, 6.593, 15.601], [0.444, 9.951, 19.086], [5.956, 2.332, 16.869], [6.253, 9.4, 16.209], [1.748, 1.384, 15.656], [4.707, 3.331, 13.591], [4.207, 1.134, 19.418], [3.488, 7.4, 14.829], [1.573, 7.498, 17.268], [2.644, 5.638, 14.559], [4.439, 5.254, 13.691], [5.658, 2.714, 15.238], [7.765, 8.553, 16.068], [3.381, 1.102, 20.948], [6.778, 2.18, 18.561], [1.473, 5.464, 12.988], [1.909, 3.076, 19.612], [8.138, 2.572, 16.491], [3.926, 5.196, 16.798], [2.773, 0.385, 18.724], [8.253, 4.664, 20.178], [5.477, 9.037, 14.744], [2.838, 3.636, 14.864], [3.296, 5.447, 20.525], [5.402, 5.69, 17.104], [9.701, 0.21, 16.753]]}, "structure_after_r2SCAN": {"cell_angstrom": [10.5, 10.5, 30.0], "elements": "O Si Si O O Si Si O O Si O O O O O O Si Si O O O O O Si O O O O O Si O O Si Si Si O O O O O Si O Si O O Si O Si O O O O O O Si Si Si O Si O Si O O O O O Si Si Si O O O O O Hf O O O O O Hf O Hf O Hf O O O O Hf O O O O O Hf O Hf Hf O Hf O O Hf Hf O O O O Hf O O Hf O O Hf Hf O Hf Hf O Hf Hf O O O Hf O O O O Hf O Hf O O Hf Hf O O O O O O V O O V V O Sn V O V Sn O O O O O O O O O O O O O O V O", "tags": "100010010110110111110011000011111010011100101100100110011100101100100111222212212121221211222221122221211212112212211212111111212112211222111111111111111111111111111111111", "positions_angstrom": [[1.063, 3.945, 10.712], [0.858, 0.258, 6.651], [0.683, 7.931, 6.303], [0.767, 7.976, 7.933], [6.332, 3.06, 12.319], [5.648, 7.048, 6.558], [1.409, 3.101, 6.716], [3.076, 8.264, 12.256], [6.904, 7.275, 5.505], [2.552, 1.566, 12.164], [8.121, 10.18, 11.556], [8.52, 2.298, 8.178], [3.989, 1.715, 12.878], [5.283, 9.65, 11.463], [2.857, 6.079, 8.023], [2.015, 0.079, 12.282], [1.025, 5.383, 11.454], [6.66, 10.304, 10.778], [10.014, 5.848, 11.368], [2.004, 9.008, 10.148], [10.346, 3.455, 6.458], [1.143, 9.414, 5.769], [1.49, 2.404, 13.085], [9.306, 9.076, 11.19], [4.306, 6.373, 5.902], [8.108, 4.556, 6.957], [7.948, 8.412, 7.59], [8.141, 2.042, 5.705], [5.326, 8.655, 17.222], [7.618, 2.551, 9.543], [7.528, 5.3, 11.652], [1.912, 6.364, 10.51], [4.567, 8.126, 11.562], [8.178, 8.204, 5.969], [5.194, 7.253, 14.254], [1.36, 10.481, 8.174], [1.685, 6.778, 5.775], [2.66, 1.987, 10.598], [6.65, 9.238, 9.575], [0.181, 8.82, 12.101], [8.206, 0.493, 6.259], [6.148, 6.028, 7.706], [7.752, 3.744, 12.067], [6.993, 0.261, 7.354], [0.469, 3.442, 15.278], [1.778, 9.106, 11.747], [1.627, 2.932, 8.303], [8.802, 3.104, 6.782], [9.946, 9.422, 9.736], [5.395, 8.51, 7.287], [6.852, 3.969, 9.208], [8.504, 2.931, 10.863], [4.358, 7.113, 10.232], [9.749, 0.4, 6.773], [2.838, 5.842, 6.429], [2.224, 3.312, 9.778], [8.563, 6.214, 10.823], [8.386, 7.757, 11.208], [6.639, 9.308, 8.022], [1.596, 1.596, 6.083], [1.72, 2.614, 14.676], [2.412, 4.269, 6.143], [5.5, 7.366, 12.662], [6.672, 1.284, 10.043], [9.667, 7.594, 5.78], [8.064, 9.692, 5.264], [3.234, 6.044, 9.618], [0.899, 9.18, 9.024], [7.376, 5.182, 8.274], [8.394, 6.015, 9.222], [8.629, 3.71, 13.426], [3.462, 4.413, 9.806], [4.891, 6.545, 22.804], [4.561, 8.294, 24.615], [3.413, 10.044, 24.189], [7.37, 4.795, 24.569], [10.849, 2.091, 18.167], [9.814, 8.297, 24.612], [7.413, 10.048, 22.609], [0.901, 4.846, 20.941], [0.749, 1.295, 23.083], [6.674, 0.452, 16.336], [6.006, 4.794, 23.09], [0.812, 8.352, 20.976], [3.416, 3.044, 24.187], [2.118, 4.8, 24.565], [8.441, 7.045, 18.429], [7.419, 6.539, 22.607], [1.629, 6.187, 16.086], [7.249, 9.87, 20.512], [4.889, 3.045, 22.796], [4.887, 10.047, 22.804], [10.14, 6.548, 22.799], [2.116, 1.295, 24.555], [9.814, 4.8, 24.616], [2.122, 10.164, 20.471], [2.093, 8.929, 16.748], [8.669, 6.545, 24.192], [6.004, 1.297, 23.094], [9.812, 1.29, 24.611], [8.667, 3.046, 24.197], [8.511, 9.994, 18.978], [2.163, 3.049, 22.603], [3.552, 3.532, 20.831], [9.114, 3.861, 15.259], [7.419, 3.045, 22.611], [5.53, 10.129, 19.281], [10.139, 3.049, 22.807], [8.559, 8.122, 20.743], [1.341, 0.408, 17.148], [10.133, 10.045, 22.794], [7.372, 8.294, 24.561], [8.988, 1.291, 17.957], [2.163, 10.042, 22.602], [2.168, 6.544, 22.602], [10.886, 2.977, 20.032], [7.419, 6.31, 20.346], [4.558, 1.299, 24.615], [4.764, 8.101, 19.121], [3.416, 6.544, 24.19], [9.025, 2.108, 19.985], [7.224, 3.065, 20.297], [2.065, 6.582, 20.431], [4.752, 1.909, 17.431], [3.151, 7.059, 18.318], [0.923, 1.294, 21.014], [0.754, 4.799, 23.088], [5.917, 6.448, 18.699], [2.12, 8.297, 24.559], [5.068, 2.855, 19.705], [3.278, 8.45, 20.418], [8.667, 10.044, 24.191], [7.37, 1.299, 24.57], [9.957, 8.424, 19.345], [6.555, 4.209, 17.14], [4.56, 4.79, 24.61], [0.753, 8.298, 23.084], [6.002, 8.296, 23.091], [0.777, 6.861, 18.846], [8.986, 5.754, 15.962], [6.191, 4.782, 21.029], [6.519, 1.215, 21.035], [10.326, 8.007, 17.0], [6.051, 8.17, 20.798], [8.87, 7.232, 16.787], [6.12, 6.472, 15.421], [0.77, 9.916, 18.994], [6.233, 2.271, 16.764], [6.352, 9.314, 16.064], [2.015, 1.298, 15.533], [4.855, 3.31, 13.555], [4.559, 1.127, 19.301], [3.669, 7.325, 14.77], [1.762, 7.375, 17.286], [2.761, 5.605, 14.471], [4.534, 5.234, 13.553], [5.884, 2.761, 15.172], [7.897, 8.485, 16.081], [3.74, 1.095, 20.84], [7.066, 2.057, 18.457], [1.478, 5.459, 13.001], [2.313, 3.063, 19.493], [8.36, 2.47, 16.38], [4.179, 5.199, 16.764], [3.108, 0.363, 18.622], [8.492, 4.72, 19.987], [5.666, 8.906, 14.582], [3.014, 3.616, 14.83], [3.631, 5.429, 20.527], [5.682, 5.638, 16.991], [10.009, 0.155, 16.677]]}, "run_times": ["melt and quench of 2 cells with the learned potential PET-MAD, 64 runs (171 atoms): 2,137 to 6,844 s each on 4 vCPUs (AMD EPYC, Intel Xeon).", "r²SCAN relaxation, 128 runs (171 atoms): 112 to 1,856 s each on 16 vCPUs (AMD EPYC, Intel Xeon).", "HSE06 single point, 4 runs (171 atoms): 634 to 1,281 s each on 16 vCPUs (AMD EPYC, Intel Xeon)."]}